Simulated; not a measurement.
{"formula": "AgS2O6F2", "space_group": "P2_1/c", "property": "effective masses", "method": {"name": "r²SCAN without spin–orbit coupling or phonons, as the bare bands' conductivity masses, averaged over each edge's carriers at 300 K", "program": "The DFT code and BoltzTraP2 26.3.1", "known_error": "We have no test on magnets or on bands as narrow as its electrons' and holes', whose masses depend strongly on the functional, and whose real carriers often hop as small polarons."}, "notes": ["A carrier's mass is the harmonic mean over directions.", "The distance to the next band is the least at one k-point, among the states within 0.1 eV of the edge.", "A density-of-states mass is that of one band with both spins which would hold as many carriers.", "The moments are held in their order, which a real crystal may have lost at 300 K. Another order, even of nearly the same energy, can halve or double a heavy mass.", "Values are capped at 50 mₑ. A heavier mass is only rough, and the interpolation's noise can make it far too light.", "The remaining notes are on the crystal's structure and ground state.", "r²SCAN can choose the wrong magnetic order, or give one to a crystal that really has none."], "caution": "Some of these results are doubtful; see the notes after them.", "structure": {"cell": {"a": 10.24, "b": 7.819, "c": 8.965, "beta": 113.46}, "sites": [["Ag", "2a", 0, 0, 0], ["Ag", "2d", 0.5, 0, 0.5], ["S", "4e", 0.1467, 0.2193, 0.3306], ["S", "4e", 0.344, 0.7344, 0.2034], ["O", "4e", 0.0255, 0.2045, 0.174], ["O", "4e", 0.1465, 0.1186, 0.9108], ["O", "4e", 0.2101, 0.6906, 0.6798], ["O", "4e", 0.282, 0.1744, 0.3311], ["O", "4e", 0.3515, 0.6641, 0.0567], ["O", "4e", 0.4709, 0.6641, 0.7957], ["F", "4e", 0.114, 0.0833, 0.4392], ["F", "4e", 0.3585, 0.5747, 0.3134]], "relaxed_in": "r²SCAN", "starting_structure": "a calculated one from the Materials Project"}, "values": {"electron_mass_mₑ": 9.5, "electron_masses_by_direction_mₑ": {"along b": 5.8, "along c": 7.2, "normal to the bc plane": "over 50"}, "electron_density_of_states_mass_mₑ": 6.5, "effective_density_of_conduction_states_at_300_K_per_cm3": 4.1e+20, "conduction_bottom_at": "Γ", "distance_to_the_next_conduction_band_of_its_spin_eV": 0.0, "distance_to_the_conduction_bottom_of_the_other_spin_eV": 4.47, "hole_mass_mₑ": 3.5, "hole_masses_by_direction_mₑ": {"along c": 1.8, "along b": 3.4, "normal to the bc plane": "over 50"}, "hole_density_of_states_mass_mₑ": 2.6, "effective_density_of_valence_states_at_300_K_per_cm3": 1.1e+20, "valence_top_at": "Γ", "distance_to_the_next_valence_band_of_its_spin_eV": 0.05, "distance_to_the_valence_top_of_the_other_spin_eV": 0.29}, "ground_state": {"method": "r²SCAN", "program": "dft", "energy_above_hull_meV_per_atom": 0, "magnetic_order": "ferromagnetic", "kind_of_order_is_decided_in_this_method": false}, "notes_on_the_results": {"notes": ["Electrons, whose edge lies at Γ: 5.81 mₑ along b, 7.24 along c and 250 normal to the bc plane, with a harmonic mean of 9.54. Their density-of-states mass, that of one band with both spins which would hold as many carriers as all their valleys do, is 6.49 mₑ. At the edge's own wavevector, the next band of its spin lies 0.04 eV higher. Among the states within 0.1 eV of the edge, that vertical distance falls to zero. The other spin's edge lies about 4.47 eV higher.", "Holes, whose edge lies at Γ: 1.79 mₑ along c, 3.37 along b and 120 normal to the bc plane, with a harmonic mean of 3.47. Their density-of-states mass, that of one band with both spins which would hold as many carriers as all their valleys do, is 2.63 mₑ. At the edge's own wavevector, the next band of its spin lies 0.08 eV lower. Among the states within 0.1 eV of the edge, that vertical distance falls to about 0.05 eV. The other spin's edge lies about 0.29 eV lower.", "The gap of these bands, 0.66 eV, is well under HSE06's, 1.99, so their edges may be other states than the real ones, or have other shapes.", "The remaining notes are on the crystal's structure and ground state.", "The magnetic order is undecided, since the lowest states are too close to rank with confidence.", "Without a U, the gap in r²SCAN of a compound with moments on an open d shell can be several times too narrow."]}, "run_times": {"this_property": ["r²SCAN single point with band energies, 7 runs (44 atoms, 80 k-points, spin-polarised): from 82 s (bands at 32 k-points) to 2.7 min (bands at 160 k-points) on 16 vCPUs (AMD EPYC), summing to 15 min.", "BoltzTraP2, band interpolation and Boltzmann transport (44 atoms, 10 bands, 368 irreducible k-points): 4 s on 4 vCPUs (AMD EPYC).", "Together these used 4.1 vCPU-hours."]}}